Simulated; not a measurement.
{"formula": "TlSeS", "space_group": "C2", "property": "effective masses", "method": {"name": "r²SCAN+rVV10 without spin–orbit coupling or phonons, as the bare bands' conductivity masses, averaged over each edge's carriers at 300 K", "program": "The DFT code and BoltzTraP2 26.3.1", "known_error": "Without spin–orbit coupling, masses in compounds of Tl, Pb, Bi, Po or At can be far off, and in our tests on two lead chalcogenides were about four times the measured ones or more."}, "notes": ["A carrier's mass is the harmonic mean over directions.", "The distance to the next band is the least at one k-point, among the states within 0.1 eV of the edge.", "Spin–orbit coupling on its heavy atoms can change the masses markedly.", "Coordinates of k are in the reciprocal axes of the conventional cell.", "The remaining notes are on the crystal's structure and ground state.", "Without spin–orbit coupling, a narrow gap in r²SCAN+rVV10 of a compound of Sb, Te, Hg or Tl can be too wide as well as too narrow.", "With spin–orbit coupling a gap in r²SCAN+rVV10 is usually too narrow, so it needn't be nearer the real one than the gap without."], "values": {"electron_mass_mₑ": 0.33, "electron_masses_by_direction_mₑ": {"at 9° from the normal to the bc plane": 0.27, "at 9° from c": 0.34, "along b": 0.43}, "electron_density_of_states_mass_mₑ": 0.75, "effective_density_of_conduction_states_at_300_K_per_cm3": 1.6e+19, "conduction_bottom_at": "near k = (0.42, 0, 0.33)", "distance_to_the_next_conduction_band_eV": 0.99, "hole_mass_mₑ": 0.42, "hole_masses_by_direction_mₑ": {"at 13° from a": 0.25, "along b": 0.51, "at 13° from the normal to the ab plane": 0.8}, "hole_density_of_states_mass_mₑ": 0.66, "effective_density_of_valence_states_at_300_K_per_cm3": 1.3e+19, "valence_top_at": "zone-boundary point k = (1, 0, −0.5)", "distance_to_the_next_valence_band_eV": 0.63}, "structure": {"cell": {"a": 9.474, "b": 7.716, "c": 5.224, "beta": 122.55}, "sites": [["Tl", "4c", 0.1347, 0, 0.3782], ["Se", "4c", 0.225, 0.2662, 0.9758], ["S", "4c", 0.0319, 0.4798, 0.8396]], "relaxed_in": "r²SCAN+rVV10", "starting_structure": "a calculated one from the Alexandria database"}, "ground_state": {"method": "r²SCAN+rVV10", "program": "dft", "energy_above_hull_meV_per_atom": 40, "magnetic_order": "none"}, "run_times": {"this_property": ["r²SCAN+rVV10 single point with band energies, 2 runs (6 atoms, 75 k-points): 5 s (bands at 1 k-point) and 18 s (bands at 93 k-points) on 4 vCPUs.", "r²SCAN+rVV10 single point with band energies, 4 runs (6 atoms, 75 k-points): from 10 s (bands at 254 k-points) to 16 s (bands at 320 k-points) on 16 vCPUs (Intel Xeon), summing to 48 s.", "BoltzTraP2, band interpolation and Boltzmann transport (6 atoms, 3 bands, 587 irreducible k-points): 7 s on 4 vCPUs (Intel Xeon).", "Together these used 15 vCPU-minutes."]}}